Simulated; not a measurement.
{"formula": "CoNi3Si4", "space_group": "Pm", "property": "Bader charges", "method": {"name": "r²SCAN, with Bader's analysis of the density", "program": "our DFT code", "known_error": "In our tests on over 100 crystals, our DFT code's and VASP's mean charges of an element differed by 0.01 e in the median, and by about 0.3 e at most, in perchlorates, where our DFT code's match a calculation with all the electrons."}, "notes": ["Sites are numbered by element in the order of the structure's list, and are given only where an element's atoms differ by 0.05 e or more.", "A Bader charge is not an oxidation state: in a salt it's usually smaller, and in an alloy it also counts how the atoms share the space.", "Our own script averages the atoms' charges, and gives any maximum of the density on a bond between two like atoms of a non-metal or metalloid to those atoms.", "Electrons between the atoms, as in an electride, count as an atom's unless the density has a maximum there.", "The remaining notes are on the crystal's structure and ground state.", "r²SCAN puts the magnetic metals Cr, Fe and Co too low in energy beside many of their compounds, so one that has been made can seem unstable, most of all where that element is among its competing phases."], "structure": {"cell": {"a": 5.121, "b": 3.258, "c": 5.655, "beta": 90.17}, "sites": [["Co", "1a", 0, 0, 0], ["Ni", "1a", 0.4987, 0, 0.118], ["Ni", "1b", 0.013, 0.5, 0.6169], ["Ni", "1b", 0.5121, 0.5, 0.5003], ["Si", "1a", 0.3228, 0, 0.7329], ["Si", "1a", 0.8298, 0, 0.3821], ["Si", "1b", 0.1814, 0.5, 0.2266], ["Si", "1b", 0.6952, 0.5, 0.8909]], "relaxed_in": "r²SCAN", "starting_structure": "a calculated one from the Materials Project"}, "values": {"mean_charges_e": {"Co": -0.57, "Ni": -0.51, "Si": 0.53}, "charges_of_unlike_sites_e": {"Ni1": -0.52, "Ni2": -0.55, "Ni3": -0.48}, "mean_basin_volumes_Å3": {"Co": 12.0, "Ni": 12.0, "Si": 11.6}}, "ground_state": {"method": "r²SCAN", "program": "our DFT code", "energy_above_hull_meV_per_atom": 8, "magnetic_order": "none"}, "run_times": {"this_property": ["Our DFT code, r²SCAN single point with Bader charges (8 atoms, 924 k-points): 22 s on 16 vCPUs (AMD EPYC)."]}}